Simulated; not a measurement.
{"material": "amorphous Si₇₂Al₁₇Y₁₁ oxide", "family": "silicate, aluminate and oxynitride glasses", "design": {"Al": 17, "Mg": 0, "Sr": 0, "La": 0, "Y": 11, "Sc": 0, "Ta": 0, "Ti": 0, "nitrogen": 0}, "nominal_atomic_percent": {"Si": 25.18, "Al": 5.94, "Y": 3.85, "O": 65.03}, "method": "A learned potential (a NEP fitted to r²SCAN) cooled 16 melts of about 400 atoms from 3942 K at 7 K/ps in LAMMPS. Anions were kept from pairing in the melts, and any percentage of N in the name is of the anions. The densities and neighbours are the potential's, at 300 K, over the 16 that stayed amorphous. The mean coordination counts the anions around a cation, which lie within 2.4 Å of Al, 2.1 Å of Si and 3 Å of Y. The neighbours are counted in the same way. The rest are means over small cells, which the potential quenched faster. r²SCAN in the DFT code relaxed the atoms without spin, in a cell whose volume the potential had set, and HSE06 was run on the result. A gap lies between a cell's highest filled and lowest empty levels at Γ, so tail and defect states count. The formation energy is from the elements' crystals and O₂ and N₂ molecules, with no correction. The quench is many orders of magnitude faster than any real melt's, and the glass has no hydrogen or pores, so a deposited film may be denser or lighter. This composition may crystallise or unmix when it is really melted.", "check_against_measurements": {"summary": "This method's density was compared with 56 measurements on bulk silicate, aluminate and oxynitride glasses, of which 23 were new after the potential's last refit. It was 4% low on average and 11% low at worst, in the only glass with Ta, and a change between two glasses was off by 3.7% (root mean square). Only one glass had Ti, and every one with nitrogen also had Mg, Sr, Sc, Y or La. The number density is the same quantity over the known mean mass, so it has the same errors. No deposited film was compared, and nor was any gap, formation energy or coordination number.", "properties": {"density": {"bar": "met", "least_change_taken_as_resolved": "8%"}, "number density": {"bar": "met", "least_change_taken_as_resolved": "8%"}}}, "density_g_per_cm3": {"mean": 2.575, "standard_error": 0.01}, "atoms_per_nm3": {"mean": 68.924, "standard_error": 0.248}, "mean_coordination": {"mean": 4.269, "standard_error": 0.007}, "formation_energy_ev_per_atom": {"mean": -3.028, "standard_error": 0.008}, "r2scan_gap_ev": {"mean": 4.582, "standard_error": 0.157}, "hse06_gap_ev": {"mean": 5.701, "standard_error": 0.162}, "each_glass_density_g_per_cm3": [2.629, 2.52, 2.562, 2.601, 2.56, 2.62, 2.604, 2.503, 2.592, 2.586, 2.613, 2.503, 2.563, 2.598, 2.601, 2.541], "neighbours": {"Al": {"O": {"number": 4.087, "distance_angstrom": 1.779}}, "Si": {"O": {"number": 4.002, "distance_angstrom": 1.628}}, "Y": {"O": {"number": 6.301, "distance_angstrom": 2.387}}}, "small_cells": {"asked": 6, "relaxed": 6, "with_hse06": 6, "whose_relaxation_ended_early": 0, "with_crystalline_order": 0}, "run_times": ["a learned potential's quench at 7 K/ps in LAMMPS, 4 melts to a run, 4 runs (398 to 403 atoms): 3,652 to 4,307 s each on 4 vCPUs (AMD EPYC).", "a learned potential's quench of 6 small cells in LAMMPS (80 atoms): 172 s on 4 vCPUs (AMD EPYC).", "r²SCAN relaxation, 6 runs (80 atoms): 24 to 71 s each on 16 vCPUs (Intel Xeon).", "r²SCAN single point, 6 runs (80 atoms): 7 to 17 s each on 16 vCPUs (Intel Xeon).", "HSE06 single point, 6 runs (80 atoms): 23 to 38 s each on 16 vCPUs (Intel Xeon)."]}